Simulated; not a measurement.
{"formula": "Ba8Au3In2", "space_group": "Cmmm", "property": "Mössbauer parameters", "of": {"nucleus": "197Au"}, "method": {"name": "r²SCAN", "program": "dft", "known_error": "Those of linear gold(I) were 11 to 38% too small, and those of square-planar gold(III) up to 1.9 mm/s off, most of all where the measured one is near zero."}, "notes": ["Spin–orbit coupling is left out, which can move the gradients at and beside Au and In. In our tests it moved some heavy elements' by next to nothing, and Bi's in Bi₂Se₃ by over half.", "The line was fitted to shifts from −1.47 to +2.45 mm/s, so one outside that range may be further off."], "caution": "Some of these results are doubtful; see the notes after them.", "values": {"sites": {"Au1": {"isomer_shift_mm_per_s": null, "quadrupole_splitting_mm_per_s": -0.27, "Vzz_1e21_V_per_m2": -2.42, "asymmetry": 0.57, "Vzz_axis": "along c"}, "Au2": {"isomer_shift_mm_per_s": null, "quadrupole_splitting_mm_per_s": -0.65, "Vzz_1e21_V_per_m2": -6.1, "asymmetry": 0.22, "Vzz_axis": "along b"}}}, "structure": {"cell": {"a": 11.596, "b": 16.475, "c": 5.789}, "sites": [["Ba", "4i", 0, 0.123, 0], ["Ba", "4i", 0, 0.383, 0], ["Ba", "8q", 0.2425, 0.3801, 0.5], ["Au", "2c", 0.5, 0, 0.5], ["Au", "4g", 0.243, 0, 0], ["In", "4j", 0, 0.2451, 0.5]], "relaxed_in": "r²SCAN", "starting_structure": "a calculated one from the Alexandria database"}, "ground_state": {"method": "r²SCAN", "program": "dft", "energy_above_hull_meV_per_atom": 61, "magnetic_order": "none"}, "notes_on_the_results": {"notes": ["The parameters are for atoms at rest. Velocities are for the γ ray of 77.3 keV. The splitting has the sign of eQVzz, for the ground level's tabulated quadrupole moment Q of +547 mb (Stone, IAEA, INDC(NDS)-0833, 2021). A site's number counts its element's sites in the structure's order.", "At Au1 the isomer shift comes out as +7.49 mm/s.", "At Au1, a coarser mesh of k-points changes the quadrupole splitting by 0.03 mm/s.", "At Au2 the isomer shift comes out as +6.94 mm/s.", "By Löwdin's projections in the DFT code, Au1's d orbitals hold 9.71 electrons, and dxy + dx²−y² − (dxz + dyz)/2 − dz² is 0.00, with z along the axis of Vzz; Au2's d orbitals hold 9.72 electrons, and dxy + dx²−y² − (dxz + dyz)/2 − dz² is 0.00, with z along the axis of Vzz. These counts move charge from anions to cations, so they compare only between sites with like neighbours, and to about 0.03 electron. A positive imbalance makes Vzz more positive, but uneven p orbitals, which aren't counted, often outweigh it.", "The isomer shift is against a source in Pt, from the density at the nucleus by a straight line that is fitted to the measured shifts of 12 sites. It misses those by nearly a fifth of their range, so the shift isn't given as a value."]}, "run_times": {"this_property": ["r²SCAN single point with electric field gradients (13 atoms, 336 k-points): 61 s on 4 vCPUs (Intel Xeon).", "r²SCAN single point with electric field gradients on a coarser k-mesh as a check (13 atoms, 180 k-points): 99 s on 4 vCPUs (Intel Xeon).", "r²SCAN single point (13 atoms, 180 k-points): 60 s on 16 vCPUs (Intel Xeon).", "Together these used 27 vCPU-minutes."]}}